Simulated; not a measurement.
{"formula": "Sc2MgGa3", "space_group": "Fmmm", "property": "Bader charges", "method": {"name": "r²SCAN, with Bader's analysis of the density", "program": "our DFT code", "known_error": "In our tests on over 100 crystals, our DFT code's and VASP's mean charges of an element differed by 0.01 e in the median, and by about 0.3 e at most, in perchlorates, where our DFT code's match a calculation with all the electrons."}, "notes": ["Sites are numbered by element in the order of the structure's list, and are given only where an element's atoms differ by 0.05 e or more.", "A Bader charge is not an oxidation state: in a salt it's usually smaller, and in an alloy it also counts how the atoms share the space.", "Our own script averages the atoms' charges, and gives any maximum of the density on a bond between two like atoms of a non-metal or metalloid to those atoms.", "Electrons between the atoms, as in an electride, count as an atom's unless the density has a maximum there."], "structure": {"cell": {"a": 6.484, "b": 8.9, "c": 15.354}, "sites": [["Sc", "8f", 0.25, 0.25, 0.25], ["Sc", "8g", 0.2459, 0, 0], ["Mg", "8i", 0, 0, 0.3328], ["Ga", "8i", 0, 0, 0.164], ["Ga", "16m", 0, 0.2461, 0.0822]], "relaxed_in": "r²SCAN", "starting_structure": "a calculated one from the Alexandria database"}, "values": {"mean_charges_e": {"Sc": 1.32, "Mg": 1.45, "Ga": -1.37}, "charges_of_unlike_sites_e": {"Sc1": 1.28, "Sc2": 1.36, "Ga1": -1.64, "Ga2": -1.23}, "mean_basin_volumes_Å3": {"Sc": 13.1, "Mg": 6.6, "Ga": 26.0}}, "ground_state": {"method": "r²SCAN", "program": "our DFT code", "energy_above_hull_meV_per_atom": 52, "magnetic_order": "none"}, "run_times": {"this_property": ["Our DFT code, r²SCAN single point with Bader charges (12 atoms, 384 k-points): 21 s on 4 vCPUs (AMD EPYC)."]}}